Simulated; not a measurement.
{"formula": "LiCaRuF6", "space_group": "P-31c", "property": "magnetic ground state among collinear orders", "method": {"name": "r²SCAN", "program": "dft", "known_error": "On insulators without a U in our tests, it told rightly whether a magnet has a net moment or is an antiferromagnet in 124 of 135, missed measured ordered moments by 0.4 μB on average, and gave an order to 9 of 22 that really have none. Its competing phases and elements may have used any of our builds. Put on one zero, their energies agreed within 0.13 meV per atom in nine of ten, but about one magnetic run in fifty ended in another state."}, "notes": ["The moments are spins alone, and a site's is that within a sphere whose radius is about 0.4 of its atom's shortest bond. That holds only a third to three quarters of a 4d or 5d ion's spin.", "This is the lowest state found from seven collinear starts."], "caution": "Some of these results are doubtful; see the notes after them.", "values": {"magnetic_order": "ferromagnetic", "kind_of_order_is_decided_in_this_method": false, "net_moment_μB_per_formula_unit": 1.0, "magnetisation_T": 0.1, "site_moments_μB": {"Ru": 0.65}}, "structure": {"cell": {"a": 5.193, "c": 9.809}, "sites": [["Li", "2c", "1/3", "2/3", 0.25], ["Ca", "2b", 0, 0, 0], ["Ru", "2d", "2/3", "1/3", 0.25], ["F", "12i", 0.0036, 0.3509, 0.6386]], "relaxed_in": "r²SCAN", "starting_structure": "a calculated one from the Alexandria database"}, "ground_state": {"method": "r²SCAN", "program": "dft", "energy_above_hull_meV_per_atom": 36}, "notes_on_the_results": {"notes": ["The lowest orders that were compared lie within 1 meV per magnetic atom of each other, so in this method the crystal would order only below about 10 K, if at all, unless other pairs of spins couple more strongly.", "The magnetic order is undecided, since the lowest states are too close to rank with confidence. One of them has opposed spins and no net moment, and the values are for another.", "Without a U, the gap in r²SCAN of a compound with moments on an open d shell can be several times too narrow.", "The ground state leaves out spin–orbit coupling, which is strong on Ru, and can change or remove the moments, and with them the order and any gap."]}}